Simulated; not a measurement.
{"formula": "Li3SbO4", "space_group": "P2/c", "property": "point defect", "of": {"defect": "Li on Sb's site"}, "method": {"name": "r²SCAN supercell at one k-point, searched from several starting structures in PBEsol, corrected for its size, and set against HSE06's band edges", "program": "VASP 6.6.1, with our DFT code for the band edges and the permittivity, and pydefect 0.10.1 for the correction"}, "notes": ["Charges from +2 to −4 were calculated, in a supercell of 96 atoms whose images lie 9.9 Å apart. There, at one mean-value k-point, away from Γ, VASP relaxed 31 defect structures with PBEsol, and then, with r²SCAN, the best at each charge that the defect held. A relaxation stops, often at its first step in the second functional, once it is predicted to gain under 4 meV more in the first or 8 meV in the second, and that gain is counted. One that runs out of steps may have up to 50 meV left. The size correction (after Kumagai and Oba) uses a static permittivity of 11.6 to 14.1 by axis.", "The remaining notes are on the crystal's structure and ground state.", "The gap in r²SCAN is typically 20 to 30% too narrow, by our tests."], "caution": "Some of these results are doubtful; see the notes after them.", "values": {"host_band_gap_eV": 5.15, "stable_charges": [1, 0, -1, -2, -3, -4], "transition_levels": [{"charges": "+1/0", "above_valence_band_eV": 1.21, "below_conduction_band_eV": 3.94}, {"charges": "0/-1", "above_valence_band_eV": 1.68, "below_conduction_band_eV": 3.46}, {"charges": "-1/-2", "above_valence_band_eV": 2.55, "below_conduction_band_eV": 2.6}, {"charges": "-2/-3", "above_valence_band_eV": 3.02, "below_conduction_band_eV": 2.13}, {"charges": "-3/-4", "above_valence_band_eV": 3.51, "below_conduction_band_eV": 1.64}], "formation_energy_with_fermi_level_at_valence_band_top_eV": {"+1": 3.24, "0": 4.45, "-1": 6.13, "-2": 8.68, "-3": 11.7, "-4": 15.21}, "formation_energy_with_fermi_level_in_mid_gap_eV": 3.54, "growth_for_these_energies": {"favours_the_defect": "most", "chemical_potentials_from_elements_at_0_K_eV": {"Li": -2.57, "Sb": -4.07}, "in_equilibrium_with": ["O₂ gas at 1000 K and 1 bar", "solid Li₅SbO₅ from the Materials Project"]}, "opposite_growth": {"chemical_potentials_from_elements_at_0_K_eV": {"Li": -2.18, "Sb": 0.0}, "in_equilibrium_with": ["solid LiSbO₂ from the Materials Project"], "adds_to_formation_energy_eV": 3.68}, "unpaired_electrons": {"+1": 1, "0": 0, "-1": 1, "-2": 0, "-3": 1, "-4": 0}, "capture_of_a_carrier": {"charge_before": -1, "captures": "electron", "zero_phonon_line_eV": 2.6, "relaxation_energy_eV": 1.86, "mean_phonon_energy_meV": 78, "huang_rhys_factor": 24.0, "classical_barrier_to_nonradiative_capture_eV": 0.07, "emission_peak_if_radiative_eV": null, "emission_width_at_300_K_eV": null}}, "structure": {"cell": {"a": 5.113, "b": 6.079, "c": 5.113, "beta": 108.54}, "sites": [["Li", "2e", 0, 0.0709, 0.25], ["Li", "2e", 0, 0.6469, 0.25], ["Li", "2f", 0.5, 0.8891, 0.25], ["Sb", "2f", 0.5, 0.3555, 0.25], ["O", "4g", 0.255, 0.1386, 0.0227], ["O", "4g", 0.2762, 0.3977, 0.5061]], "relaxed_in": "r²SCAN", "starting_structure": "a measured one from the Crystallography Open Database"}, "ground_state": {"method": "r²SCAN", "program": "our DFT code", "energy_above_hull_meV_per_atom": 0, "magnetic_order": "none"}, "notes_on_the_results": {"notes": ["Aligned by the mean electrostatic potential, HSE06's valence-band top lies 0.82 eV below r²SCAN's, and its conduction-band bottom 0.29 eV above r²SCAN's, whose gap is 4.03 eV with the supercell's settings. These values leave out spin–orbit coupling, which hardly changes the ground state's gap. Unless it is said below, a deep level stays put while those edges move, so its depth changes by that edge's shift.", "At a charge of −4, it has 6 O at 1.97 to 2.35 Å, where Sb had 6 O at 1.93 to 2.05 Å. At a charge of −3, with one unpaired electron and 90% of the atoms' spin on two O, it has 6 O at 2.04 to 2.14 Å, where Sb had 6 O at 1.93 to 2.05 Å. At a charge of −2, it has 6 O at 1.90 to 2.16 Å, where Sb had 6 O at 1.93 to 2.05 Å, and lies 0.4 Å off the site, and two O have formed a bond of 1.55 Å. At a charge of −1, with one unpaired electron and 83% of the atoms' spin on two O, it has 5 O at 1.82 to 2.13 Å, where Sb had 6 O at 1.93 to 2.05 Å (of which 1 O is now 2.41 Å away), and lies 0.5 Å off the site, and one O atom has moved 1.4 Å off its site, and two O have formed a bond of 1.38 Å. At a charge of 0, it has 4 O at 1.81 to 1.91 Å, where Sb had 6 O at 1.93 to 2.05 Å (of which 2 O are now 2.24 to 2.39 Å away), and lies 0.6 Å off the site, and one O atom has moved 1.7 Å off its site, and two O have formed a bond of 1.44 Å.", "At a charge of −1 the defect can capture an electron from the conduction-band bottom, which frees 2.60 eV. The atoms then move, by 4.6 amu^½ Å in mass-weighted distance, and give 1.86 eV to phonons, so the emission peaks at 0.74 eV. Of that relaxation, 0.44 eV is the correction for the cell's size, mostly for the ions' polarisation beyond it. The motion and its forces are only those within the cell. By the forces that set off that motion, the phonons' mean energy is 78 meV, and so the Huang–Rhys factor is 24. That makes the band 0.90 eV wide at half its height in the cold, and 0.94 eV at 300 K. The two states' parabolas cross 0.07 eV up, which is the classical barrier to capture without light. Any error in HSE06's gap passes into these energies. Stiff modes rule the phonons' mean energy, so the Huang–Rhys factor is a lower bound. By these energies so much of what the capture frees goes to phonons that it would hardly give light, so its peak and width are only for information. The electron is taken from its band's edge, though by this method it first traps itself in this crystal, by 0.50 eV, which would lower the zero-phonon line by as much. In our tests in GaN, this method's emission peaks were 0.15 to 0.9 eV too low.", "These numbers aren't settled, and are only for information. With the Fermi level at the valence-band top, the formation energy came out at 4.51 eV at a charge of +2.", "O₂ is taken as no richer than at 1000 K and 1 bar, and all else is at 0 K. With the Fermi level less than 1.34 eV below the conduction-band bottom its energy is below zero, so it would form until it had pushed the Fermi level back.", "The size correction reaches 3.8 eV, so the energy at a charge of −3 and −4 is less sure. Its structure at a charge of +1 isn't described here, and may differ by bonds that are broken or made. This Li has no valence electron left to give once the defect's charge is −4, so at −2 and 0 the further holes are on the host's atoms. Only the nearest neighbours are listed, so longer bonds may be left out. HSE06 often makes so wide a gap too narrow, by a few tenths of an eV or, in the widest, by over 2 eV, so levels may lie further from one edge or both than is given, and one just inside the true gap may be missed. The edges' error also passes into the formation energies of charged states, and of those with a shallow or localised carrier."], "on_the_method": {"known_error": "This sort of defect wasn't checked systematically, but donors' levels deeper than 0.1 eV were 0.4 eV from measured ones on average, and anion vacancies' 0.6 eV; formation energies were 0.5 eV off for Schottky and Frenkel pairs, nearly all in halides, and a like calculation of neutral oxygen vacancies was 0.8 eV off."}}, "run_times": {"this_property": ["Our DFT code, r²SCAN single point (16 atoms, 60 k-points): 8 s on 4 vCPUs (Intel Xeon 6975P-C).", "Our DFT code, HSE06 single point with band energies (16 atoms, 45 k-points, bands at 2 k-points): 59 s on 16 vCPUs (Intel Xeon).", "Our DFT code, r²SCAN single point with band energies (16 atoms, 126 k-points, bands at 4 k-points): 13 s on 4 vCPUs (Intel Xeon 6975P-C).", "Our DFT code, r²SCAN DFPT Γ-point phonons, permittivity and Born charges with their ground state (16 atoms, 60 k-points, further k-points of its own for the field's response): 26 s on 16 vCPUs (AMD EPYC).", "pydefect, finite-size charge corrections, 32 runs: 1 to 3 s each on 4 vCPUs (AMD EPYC), summing to 79 s.", "Its runs, timed or not, include those on the perfect crystal, and any on an element, but not those behind its hull of competing phases."]}}